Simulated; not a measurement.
{"formula": "La2Rh3IrGa4", "space_group": "P-4m2", "property": "electric field gradients and quadrupole couplings", "method": {"name": "r²SCAN", "program": "dft", "known_error": "These runs use's own PAW data, which differ from the ground state's."}, "notes": ["The gradients are for atoms at rest. Vzz is the tensor's principal value of largest size. A coupling is the size of eQVzz/h, for the isotope's tabulated quadrupole moment Q (Stone, IAEA, INDC(NDS)-0833, 2021). A site's number counts its element's sites in the structure's order.", "Spin–orbit coupling is left out, which can move the gradients at and beside Ir. In our tests it moved some heavy elements' by next to nothing, and Bi's in Bi₂Se₃ by over half."], "caution": "Some of these results are doubtful; see the notes after them.", "values": {"sites": {"La": {"Vzz_1e21_V_per_m2": 2.03, "asymmetry": 0.12, "isotope": "139La", "quadrupole_coupling_size_MHz": 10.1, "highest_NQR_line_MHz": 2.16}, "Rh1": {"Vzz_1e21_V_per_m2": 10.0, "asymmetry": 0.0}, "Rh2": {"Vzz_1e21_V_per_m2": -5.76, "asymmetry": 0.01}, "Ir": {"Vzz_1e21_V_per_m2": 26.2, "asymmetry": 0.0, "Vzz_axis": "along c", "isotope": "191Ir", "quadrupole_coupling_size_MHz": 517, "highest_NQR_line_MHz": 258}, "Ga1": {"Vzz_1e21_V_per_m2": -0.76, "asymmetry": 0.0, "isotope": "69Ga", "quadrupole_coupling_size_MHz": 3.12, "highest_NQR_line_MHz": 1.56}, "Ga2": {"Vzz_1e21_V_per_m2": -0.77, "asymmetry": 0.0, "isotope": "69Ga", "quadrupole_coupling_size_MHz": 3.19, "highest_NQR_line_MHz": 1.6}, "Ga3": {"Vzz_1e21_V_per_m2": -3.58, "asymmetry": 0.85, "isotope": "69Ga", "quadrupole_coupling_size_MHz": 14.8, "highest_NQR_line_MHz": 8.26}}}, "structure": {"cell": {"a": 4.331, "c": 10.05}, "sites": [["La", "2g", 0, 0.5, 0.2387], ["Rh", "1a", 0, 0, 0], ["Rh", "2g", 0, 0.5, 0.6259], ["Ir", "1b", 0.5, 0.5, 0], ["Ga", "1c", 0.5, 0.5, 0.5], ["Ga", "1d", 0, 0, 0.5], ["Ga", "2g", 0, 0.5, 0.8761]], "relaxed_in": "r²SCAN", "starting_structure": "a calculated one from the Alexandria database"}, "ground_state": {"method": "r²SCAN", "program": "dft", "energy_above_hull_meV_per_atom": 12, "magnetic_order": "none"}, "notes_on_the_results": {"notes": ["By Löwdin's projections in the DFT code, Ir's d orbitals hold 8.09 electrons, and dxy + dx²−y² − (dxz + dyz)/2 − dz² is −0.15, with z along the axis of Vzz. These counts move charge from anions to cations, so they compare only between sites with like neighbours, and to about 0.03 electron. A positive imbalance makes Vzz more positive, but uneven p orbitals, which aren't counted, often outweigh it.", "The gradient at Ir is less sure than the known error says.", "At La, Rh1, Rh2, Ga1, Ga2 and Ga3, a coarser mesh of k-points may change the gradient by up to a quarter, or by 0.04 × 10²¹ V/m² where it is small.", "Where the asymmetry is near 1, Vzz's sign and axis say little.", "The remaining notes are on the crystal's structure and ground state.", "Another structure of this formula, one built by analogy with a form of La₂Rh₃IrGe₄, in space group P-4m2 too but with its atoms arranged differently, lies 12 meV per atom below the crystal."]}, "run_times": {"this_property": ["r²SCAN single point with electric field gradients (10 atoms, 2,048 k-points): 2.6 min on 4 vCPUs (Intel Xeon).", "r²SCAN single point with electric field gradients on a coarser k-mesh as a check (10 atoms, 968 k-points): 2.4 min on 4 vCPUs (Intel Xeon).", "r²SCAN single point (10 atoms, 486 k-points): 44 s on 4 vCPUs (AMD EPYC).", "Together these used 23 vCPU-minutes."]}}